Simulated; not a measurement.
{"property": "how strain changes a point defect's energies", "host": "hcp Ru", "formula": "Ru", "defect": "Sn on a site of Ru", "symbol": "Sn_Ru", "method": "Plane-wave PAW DFT, in a supercell of 96 sites with 6×6×6 k-points, Methfessel–Paxton smearing of 0.2 eV and the defect's own symmetry, at 0 K and without vibrations, dispersion or spin–orbit coupling. It started on that site and was rattled and relaxed, and no other site was searched. PBEsol relaxed the atoms to 0.005 eV/Å without strain, and to 0.01 at each strain of the series. r²SCAN and RPBE each moved the atoms again, without strain. Each method has its own lattice and elastic constants, and its cutoff's middle is 390 eV in PBEsol, 450 eV in r²SCAN and 390 eV in RPBE. Each relaxed cell was searched for lower electronic states of that symmetry. A strained one starts from the unstrained structure and magnetic order, so another form may come lower under strain. Dipoles come from the stress less the perfect supercell's, averaged over the defect's own symmetry.", "known_error": "On about 4×4×4 k-points the main method (PBEsol, or RPBE in Fe, Co and Ni) missed 63 measured volumes of solutes and vacancies in elemental metals by just over 25% of their mean size on average, with every clear sign right, which narrowly fails a mark that was set beforehand. It was worst in iron and for both vacancies that were checked, whose contractions came out about twice the measured ones. No compound was checked. The series' departures from straight lines depend on the k-mesh, and are unsure.", "definitions": "Strain and stress are positive in tension. The conventional cell's a lies along x and its b in the plane of x and y, and tensors are listed as xx, yy, zz, yz, xz and xy. The elastic dipole is minus the formation energy's slope in the strain, with the atoms' chemical potentials fixed. The relaxation volume is that energy's slope in the pressure, where 1 Å³ is 6.24 meV/GPa. It's the crystal's change of volume at a fixed number of sites. An atom's listed neighbours are only its nearest, and may leave out bonds that are over about a tenth longer. Under biaxial strain the crystal is a film on the named plane with a free face, and under uniaxial stress a bar along the named direction with free sides, both by linear elasticity.", "notes": ["In this host the slopes under biaxial strain or uniaxial stress may depend on the k-mesh. In three of eight repeats on a finer k-mesh in non-cubic metals, a single defect's slope under biaxial strain or uniaxial stress moved by 12 to 17%, while its volume held."], "host_crystal": {"space_group": "P6_3/mmc", "a_b_c_Å": {"PBEsol": [2.691, 2.691, 4.247], "r²SCAN": [2.704, 2.704, 4.262], "RPBE": [2.734, 2.734, 4.312]}, "volume_per_atom_Å3": {"PBEsol": 13.32, "r²SCAN": 13.49, "RPBE": 13.96}, "bulk_modulus_GPa": {"PBEsol": 347, "r²SCAN": 338, "RPBE": 296}, "elastic_constants_in_PBEsol_GPa": {"C11": 630, "C12": 203, "C13": 189, "C33": 711, "C44": 209, "C66": 214}}, "structure_in_PBEsol": {"point_group_within_0.04_Å": "-6m2", "in_words": "One Sn has 12 Ru at 2.71 to 2.75 Å, and lies on a site of Ru, which in the perfect crystal has 12 neighbours at a mean 2.66 Å.", "nearest_atoms_Å": ["Sn 0.00 0.00 0.00", "Ru 1.38 -0.79 2.19", "Ru 1.38 -0.79 -2.19", "Ru 0.00 1.59 2.19", "Ru -1.38 -0.79 2.19", "Ru 0.00 1.59 -2.19", "Ru -1.38 -0.79 -2.19", "Ru -1.38 2.38 0.00", "Ru -2.75 0.01 0.00", "Ru 1.37 -2.39 0.00", "Ru 2.75 0.01 0.00", "Ru -1.37 -2.39 0.00", "Ru 1.38 2.38 0.00"]}, "Bader_charges_and_volumes_in_PBEsol": "Sn +0.64 e and 13.6 Å³", "elastic_dipole_eV": {"PBEsol": [10.9, 10.9, 16.2, 0.0, 0.0, 0.0], "r²SCAN": [10.8, 10.8, 16.4, 0.0, 0.0, 0.0], "RPBE": [10.2, 10.2, 15.2, 0.0, 0.0, 0.0]}, "relaxation_volume_Å3": {"PBEsol": 5.8, "r²SCAN": 5.9, "RPBE": 6.4}, "slopes_of_the_formation_energy": {"meV_per_%_of_biaxial_strain": {"(0 0 1)": {"PBEsol": -132, "r²SCAN": -128, "RPBE": -126}}, "meV_per_%_of_strain_under_uniaxial_stress": {"[1 0 0]": {"PBEsol": -49, "r²SCAN": -47, "RPBE": -47}}}, "agreement_of_the_methods": "Each of the defect's volumes and slopes has 3 methods. Of the 3 that aren't close to zero, they agree on every sign, and their range is a median 4% of the largest size.", "series_in_PBEsol": {"hydrostatic_pressure": {"volume_change_%": [-1.5, 0.0, 1.5], "pressure_GPa": [5.41, 0.0, -5.01], "defect": {"change_in_formation_energy_meV": [189, 0, -186], "mean_distance_from_Sn_to_its_12_nearest_Ru_Å": [2.712, 2.728, 2.745]}}, "biaxial_strain_on_(0 0 1)": {"strain_%": [-2.0, -1.0, 0.0, 1.0, 2.0], "stress_GPa": [-16.55, -7.79, 0.0, 6.87, 12.88], "volume_change_per_unit_strain": 1.47, "defect": {"change_in_formation_energy_meV": [271, 133, 0, -133, -270], "mean_distance_from_Sn_to_its_12_nearest_Ru_Å": [2.698, 2.713, 2.728, 2.744, 2.76]}}, "uniaxial_stress_along_[1 0 0]": {"strain_%": [-1.0, 0.0, 1.0], "stress_GPa": [-5.65, 0.0, 5.15], "volume_change_per_unit_strain": 0.54, "defect": {"change_in_formation_energy_meV": [46, 0, -51], "mean_distance_from_Sn_to_its_12_nearest_Ru_Å": [2.723, 2.728, 2.734]}}}, "run_times": ["PBEsol relaxation, in the DFT code (96 atoms): 27 s on 32 vCPUs (AMD EPYC).", "PBEsol relaxation and search for lower states of the perfect supercell, in the DFT code (96 atoms): 78 s on 32 vCPUs (AMD EPYC).", "PBEsol relaxation and search for lower states, in the DFT code (96 atoms): 234 s on 32 vCPUs (AMD EPYC).", "PBEsol relaxations and searches for lower states under strain of the perfect supercell, in the DFT code, 3 runs (96 atoms): 152 to 347 s each on 32 vCPUs (AMD EPYC).", "PBEsol relaxations and searches for lower states under strain, in the DFT code, 3 runs (96 atoms): 458 to 1,037 s each on 32 vCPUs (AMD EPYC).", "r²SCAN relaxation and search for lower states of the perfect supercell, in the DFT code (96 atoms): 107 s on 32 vCPUs (AMD EPYC).", "r²SCAN relaxation and search for lower states, in the DFT code (96 atoms): 348 s on 32 vCPUs (AMD EPYC).", "RPBE relaxation and search for lower states of the perfect supercell, in the DFT code (96 atoms): 71 s on 32 vCPUs (AMD EPYC).", "RPBE relaxation and search for lower states, in the DFT code (96 atoms): 308 s on 32 vCPUs (AMD EPYC)."]}